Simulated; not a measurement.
{"formula": "WPt5", "space_group": "P-62m", "property": "optical response and colour of a metal", "method": {"name": "r²SCAN", "program": "dft", "known_error": "In our tests on 21 metals, its reflectance near 633 nm missed the measured one by 4 percentage points in the median, but by 19 to 28 in copper, TiN and AuAl₂, and in an earlier test by 38 in VN."}, "notes": ["The spectrum is that of independent particles, without local fields or spin–orbit coupling. The free electrons' damping isn't calculated, but taken as 0.1 eV. The transitions between bands are smeared by 0.1 eV, and their lifetimes, which would smooth peaks and dips, are left out.", "A reflectance is a flat surface's at normal incidence, and the colour is that of its mirror reflection in daylight. They and ε are means over polarisations. The film is free-standing and has that mean ε, and the sunlight is AM1.5G. The sphere is far smaller than the wavelength, and a value for a range is a mean over photon energy.", "The lowest plasmon is taken as the first energy at which ε₁ rises through zero with an ε₂ under 2, or under 5 if that zero is sharp."], "caution": "The crystal's structure or ground state is in some doubt; see the notes after the results.", "values": {"unscreened_plasma_energy_of_free_electrons_eV": 4.21, "least_unscreened_plasma_energy_over_polarisations_eV": 3.5, "polarisation_of_plasmon_and_onset": "across c", "lowest_plasmon_eV": null, "interband_onset_eV": null, "reflectance_percent": {"450 nm": 61, "550 nm": 63, "633 nm": 62, "650 nm": 62}, "permittivity_at_633_nm": {"ε1": -0.05, "ε2": 34}, "interband_ε2": {"0.5 eV": 128, "0.75 eV": 70, "1 eV": 64, "1.25 eV": 38, "1.5 eV": 34, "2 eV": 34, "3 eV": 22, "5 eV": 9.1}, "plasmonic_quality_−ε1/ε2_at_633_nm": 0.0, "colour_CIELAB": {"L*": 83, "a*": 0, "b*": 1, "C*": 1}, "sunlight_absorbed_by_an_opaque_piece_percent": 34, "daylight_through_a_10_nm_film_percent": 13, "width_of_hyperbolic_range_eV": 0.0, "absorption_of_a_small_sphere_in_water_um2_per_um3": {"400 to 700 nm": 9.7, "700 to 1350 nm": 3.6}, "mean_interband_ε2_from_800_to_2500_nm": 60}, "structure": {"cell": {"a": 4.816, "c": 4.56}, "sites": [["W", "1a", 0, 0, 0], ["Pt", "2c", "1/3", "2/3", 0], ["Pt", "3g", 0.3271, 0, 0.5]], "relaxed_in": "r²SCAN", "starting_structure": "a calculated one from the Alexandria database"}, "ground_state": {"method": "r²SCAN", "program": "dft", "energy_above_hull_meV_per_atom": 73, "magnetic_order": "none"}, "notes_on_the_results": {"notes": ["The free electrons' plasma energy is 4.21 eV (4.5 across c and 3.5 along c). The plasmon is given for light polarised across c, where the crystal conducts best. That polarisation's ε₁ first rises through zero at 1.95 eV, but with an ε₂ of 32 that is too damped to count as a plasmon. That polarisation has no plasmon up to 24 eV.", "For light polarised across c, the ε₂ of the transitions between bands is already over 1 at 0.3 eV, the lowest energy that is looked at, so no onset is given.", "At 633 nm, depending on the polarisation, it reflects 61% across c and 64% along c, a contrast of 3 points.", "The absorption of a small sphere of it in water has no strong, clear peak between 0.5 and 5 eV, but rises to 58 μm² per μm³ by 5 eV. The sphere's plasmon needs ε₁ near −3.5 and a small ε₂.", "From 1.61 eV to 1.94 eV, ε₁ is negative for one polarisation and positive for another, and that is the widest of several such stretches. But to count as hyperbolic it has to be larger in size than ε₂ in both, and no such range is 0.05 eV wide. Within that stretch it comes nearest at 1.64 eV, where ε is −2.9 + 33i across c and 2.4 + 28i along c.", "The remaining notes are on the crystal's structure and ground state.", "Another structure of this formula, one from Alexandria in space group Cmmm, lies 26 meV per atom below the crystal."]}, "run_times": {"this_property": ["r²SCAN single point with independent-particle optics (6 atoms, 810 k-points, 114 bands, k·p interpolation between the k-points): 88 s on 4 vCPUs (Intel Xeon)."]}}